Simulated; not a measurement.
{"formula": "LiCo(CO3)2·4H2O", "space_group": "Cc", "property": "orbital make-up of the electronic states", "method": {"name": "r²SCAN+U+rVV10 (U = 2.3 eV on Co), with Löwdin's projections of the states", "program": "our DFT code", "known_error": "In our tests on eleven compounds of Cr to Ni, VASP's U, which acts on other orbitals than our DFT code's, gave the d states 1 to 9 points more of the valence edge, in one made the lowest empty state another band's, and moved the d states' centre up by up to 0.4 eV and the anion's p down by up to 0.6 in the five where those were compared, while another choice of orbitals often changes a share by 10 to 60% of itself."}, "notes": ["Our DFT code projects the states on free atoms' orbitals, made orthogonal by Löwdin's method, and our own script averages over energy, so counts and shares are approximate.", "A shell's centre is the mean energy of the middle 80% of its filled states, over all its element's atoms, and its marks are the means around their 10% and 90% points. Its count includes its share of the bonds, so a formally empty shell has one too.", "What a shell has below the lowest energy that is counted, as in the 2s bands of N, O and F, is left out, so its count can be short.", "Energies are from the valence-band top, and states are counted down to −12 eV. A shell may have gaps between its marks, so its centre is a mean and needn't be a level. Weight in a distant band can pull a mark far out, and the centre too.", "The U lowers the filled states of the shell that it acts on and raises the empty ones, so these figures depend on its size.", "The shares of the highest filled and the lowest empty state are means over any states that are degenerate with them. Those within 0.3 eV can differ, since a flatter band nearby can outweigh that state.", "The rest of the states lies in shells that aren't named, such as most elements' outer s, or in no orbital, as between the atoms. Most metals' empty p shells aren't projected on, so their neighbours' counts and shares take in part of that weight.", "The remaining notes are on the crystal's structure and ground state.", "In a compound of low-spin Fe, Co or Ni without moments, the gap in r²SCAN+U+rVV10 can be too wide as well as too narrow."], "caution": "The crystal's structure or ground state is in some doubt; see the notes after the results.", "structure": {"cell": {"a": 7.697, "b": 6.359, "c": 17.898, "beta": 85.31}, "sites": [["Li", "4a", -0.0361, 0.0242, -0.0077], ["Co", "4a", 0.1465, 0.3032, 0.7492], ["H", "4a", 0.0468, 0.4015, 0.997], ["H", "4a", 0.1139, 0.0568, 0.3694], ["H", "4a", 0.2436, 0.5047, 0.5915], ["H", "4a", 0.1365, -0.0392, 0.1036], ["H", "4a", 0.23, 0.2728, 0.0539], ["H", "4a", 0.267, 0.0673, 0.5301], ["H", "4a", 0.4203, 0.4136, 0.8636], ["H", "4a", 0.449, 0.1392, 0.4246], ["C", "4a", 0.3919, 0.4927, 0.7144], ["C", "4a", 0.4024, 0.0061, 0.2834], ["O", "4a", 0.01, 0.1109, 0.3978], ["O", "4a", 0.2631, 0.0922, 0.8031], ["O", "4a", 0.323, 0.3621, 0.6697], ["O", "4a", 0.1647, 0.0107, 0.0524], ["O", "4a", 0.3057, 0.5055, 0.7793], ["O", "4a", 0.2471, 0.4238, 0.0432], ["O", "4a", 0.4918, -0.0119, 0.2198], ["O", "4a", 0.4673, 0.1419, 0.3274], ["O", "4a", 0.5292, 0.4057, 0.1948], ["O", "4a", 0.4449, 0.1678, 0.4786]], "relaxed_in": "r²SCAN+U+rVV10 (U = 2.3 eV on Co)", "starting_structure": "a calculated one from the Alexandria database"}, "values": {"filled_shells": {"Co 3d": {"electrons_per_atom": 7.2, "centre_eV": -1.51, "lower_mark_eV": -4.6, "upper_mark_eV": -0.2}, "H 1s": {"electrons_per_atom": 0.4, "centre_eV": -6.69, "lower_mark_eV": -7.8, "upper_mark_eV": -3.9}, "C 2p": {"electrons_per_atom": 1.4, "centre_eV": -5.97, "lower_mark_eV": -7.0, "upper_mark_eV": -4.0}, "O 2p": {"electrons_per_atom": 4.8, "centre_eV": -3.47, "lower_mark_eV": -7.3, "upper_mark_eV": -0.9}}, "shares_within_0.3_eV_of_the_valence_band_top_percent": {"Co 3d": 49, "O 2p": 49, "the rest": 1}, "shares_within_0.3_eV_of_the_conduction_band_bottom_percent": {"Co 3d": 69, "O 2p": 25, "C 2p": 1, "the rest": 4}, "shares_of_the_highest_filled_state_percent": {"Co 3d": 56, "O 2p": 43, "the rest": 1}, "shares_of_the_lowest_empty_state_percent": {"Co 3d": 71, "O 2p": 23, "C 2p": 1, "the rest": 5}}, "ground_state": {"method": "r²SCAN+U+rVV10", "program": "our DFT code", "energy_above_hull_meV_per_atom": 29, "magnetic_order": "none"}, "notes_on_the_results": {"notes": ["The remaining notes are on the crystal's structure and ground state.", "The crystal's relaxation moved far from the starting structure."]}, "run_times": {"this_property": ["Our DFT code, r²SCAN+U+rVV10 single point with density of states (44 atoms, 75 k-points, 576-point k-mesh for the density of states): 3.1 min on 16 vCPUs (Intel Xeon)."]}}